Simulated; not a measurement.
{"formula": "C11H14N2O2", "space_group": "C2/c", "property": "effective masses", "method": {"name": "r²SCAN+rVV10 without spin–orbit coupling or phonons, as the bare bands' conductivity masses, averaged over each edge's carriers at 300 K", "program": "The DFT code and BoltzTraP2 26.3.1"}, "notes": ["A carrier's mass is the harmonic mean over directions.", "The distance to the next band is the least at one k-point, among the states within 0.1 eV of the edge.", "A density-of-states mass gives the effective density of states at 300 K, and can lie under the conductivity mass where a band isn't parabolic.", "Values are capped at 50 mₑ. A heavier mass is only rough, and the interpolation's noise can make it far too light.", "Coordinates of k are in the reciprocal axes of the conventional cell.", "The remaining notes are on the crystal's structure and ground state.", "In a crystal of molecules, the gap in r²SCAN+rVV10 was typically 35 to 45% narrower than by G₀W₀ in our tests."], "structure": {"cell": {"a": 12.208, "b": 7.704, "c": 10.559, "beta": 95.6}, "sites": [["C", "4e", 0, 0.0639, 0.25], ["C", "8f", 0.0176, 0.1748, 0.3709], ["C", "8f", 0.1018, 0.0531, 0.74], ["C", "8f", 0.1132, 0.3036, 0.3694], ["C", "8f", 0.1282, 0.1834, 0.8439], ["C", "8f", 0.1277, 0.3965, 0.4891], ["H", "8f", 0.0338, 0.0904, 0.4533], ["H", "8f", 0.0583, 0.2446, 0.1165], ["H", "8f", 0.0543, 0.255, 0.8638], ["H", "8f", 0.1005, 0.3987, 0.2924], ["H", "8f", 0.1584, 0.117, 0.9321], ["H", "8f", 0.1911, 0.2732, 0.8179], ["H", "8f", 0.191, 0.2385, 0.3567], ["O", "8f", 0.1575, 0.0367, 0.6515], ["N", "8f", 0.136, 0.4659, 0.5865]], "relaxed_in": "r²SCAN+rVV10", "starting_structure": "a measured one from the Crystallography Open Database"}, "values": {"electron_mass_mₑ": 11, "electron_masses_by_direction_mₑ": {"along b": 6.1, "at 2° from a": 11, "at 2° from the normal to the ab plane": 47}, "electron_density_of_states_mass_mₑ": 9.5, "effective_density_of_conduction_states_at_300_K_per_cm3": 7.3e+20, "conduction_bottom_at": "zone-boundary point k = (1, 0, 0)", "distance_to_the_next_conduction_band_eV": 0.0, "hole_mass_mₑ": 15, "hole_masses_by_direction_mₑ": {"at 4° from c": 6.2, "at 4° from the normal to the bc plane": 40, "along b": "over 50"}, "hole_density_of_states_mass_mₑ": 12, "effective_density_of_valence_states_at_300_K_per_cm3": 1.1e+21, "valence_top_at": "Γ", "distance_to_the_next_valence_band_eV": 0.0}, "ground_state": {"method": "r²SCAN+rVV10", "program": "dft", "energy_above_hull_meV_per_atom": 208, "magnetic_order": "none"}, "notes_on_the_results": {"notes": ["Holes, whose edge lies at Γ: 6.16 mₑ at 4° from c, 40.4 at 4° from the normal to the bc plane and 84 along b, with a harmonic mean of 15.1. Their density-of-states mass, with all bands and valleys, is 12.1 mₑ. At the edge's own wavevector, the next band lies 0.12 eV lower. Among the states within 0.1 eV of the edge, that vertical distance falls to zero.", "The remaining notes are on the crystal's structure and ground state.", "Its volume ends 8% smaller than in the measured structure from which it began. The calculation leaves out thermal and zero-point expansion."], "on_the_method": {"known_error": "We have no test on crystals of molecules or on bands as narrow as its electrons' and holes', whose masses depend strongly on the functional, and whose real carriers often hop as small polarons."}}, "run_times": {"this_property": ["r²SCAN+rVV10 single point with band energies, 4 runs (58 atoms, 24 k-points): from 10 s (bands at 39 k-points) to 72 s (bands at 242 k-points) on 16 vCPUs, summing to 2.3 min.", "BoltzTraP2, band interpolation and Boltzmann transport (58 atoms, 6 bands, 241 irreducible k-points): 3 s on 4 vCPUs (Intel Xeon).", "Together these used 37 vCPU-minutes."]}}